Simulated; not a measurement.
{"formula": "Hf4IrCu", "space_group": "Cmmm", "property": "Bader charges", "method": {"name": "r²SCAN, with Bader's analysis of the density", "program": "our DFT code", "known_error": "In our tests on over 100 crystals, our DFT code's and VASP's mean charges of an element differed by 0.01 e in the median, and by about 0.3 e at most, in perchlorates, where our DFT code's match a calculation with all the electrons."}, "notes": ["A Bader charge is not an oxidation state: in a salt it's usually smaller, and in an alloy it also counts how the atoms share the space.", "Our own script averages the atoms' charges, and gives any maximum of the density on a bond between two like atoms of a non-metal or metalloid to those atoms.", "Electrons between the atoms, as in an electride, count as an atom's unless the density has a maximum there.", "The values leave out spin–orbit coupling."], "caution": "Some of these results are doubtful; see the notes after them.", "structure": {"cell": {"a": 4.573, "b": 10.674, "c": 4.567}, "sites": [["Hf", "4i", 0, 0.3456, 0], ["Hf", "4j", 0, 0.1552, 0.5], ["Ir", "2a", 0, 0, 0], ["Cu", "2c", 0.5, 0, 0.5]], "relaxed_in": "r²SCAN", "starting_structure": "a calculated one from the Alexandria database"}, "values": {"mean_charges_e": {"Hf": null, "Ir": -2.25, "Cu": -0.91}, "mean_basin_volumes_Å3": {"Hf": 16.7, "Ir": 25.7, "Cu": 16.9}, "electrons_outside_the_atoms_per_formula_unit": null}, "ground_state": {"method": "r²SCAN", "program": "our DFT code", "energy_above_hull_meV_per_atom": 28, "magnetic_order": "none"}, "notes_on_the_results": {"notes": ["The density has maxima away from the nuclei, whose 0.44 electrons per formula unit belong to no atom.", "Some are so faint that a small change of the density could remove them. Hf has +0.90 e with them and about +0.79 without, so its charge is not settled."]}, "run_times": {"this_property": ["Our DFT code, r²SCAN single point with Bader charges (6 atoms, 864 k-points): 48 s on 4 vCPUs (AMD EPYC)."]}}